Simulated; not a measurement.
{"formula": "LiAl2(OH)6Cl", "space_group": "P6_3/mcm", "property": "electronic permittivity and Born charges", "method": {"name": "HSE06 perturbation theory, with the ions held, on the structure from r²SCAN+rVV10", "program": "dft", "known_error": "In our tests of HSE06 on 19 crystals without moments, the electronic permittivity was typically 2% from the measured one, and at worst 35% too low, but no tested crystal was molecular or hydrogen-bonded."}, "notes": ["The indices and the reflectance, at normal incidence, hold well below the gap and above the vibrations, and the polarisability is by Clausius and Mossotti's relation. A single permittivity is a mean over directions, and the single index and the reflectance follow from the mean electronic permittivity. The principal indices are listed lowest first, and the birefringence is their spread.", "Tensors have x along a and y in the plane of a and b, and a Born tensor is that of the atom at its site's listed position, with a row for each direction of the field.", "The structure's stability wasn't tested in HSE06.", "The remaining notes are on the crystal's structure and ground state.", "The gap in r²SCAN+rVV10 is typically 20 to 30% too narrow, by our tests."], "structure": {"cell": {"a": 5.077, "c": 14.2}, "sites": [["Li", "2b", 0, 0, 0], ["Al", "4d", "1/3", "2/3", 0], ["O", "12k", 0.3656, 0, 0.0684], ["H", "12k", 0.3119, 0, 0.1338], ["Cl", "2a", 0, 0, 0.25]], "relaxed_in": "r²SCAN+rVV10", "starting_structure": "a calculated one from the Materials Project"}, "values": {"electronic_permittivity": 2.33, "refractive_index": 1.53, "principal_refractive_indices": [1.511, 1.511, 1.557], "birefringence": 0.045, "reflectance_below_the_gap": 0.043, "electronic_polarisability_Å3_per_formula_unit": 11.6, "electronic_permittivity_tensor": [[2.28, 0, 0], [0, 2.28, 0], [0, 0, 2.42]], "born_charges_e": [{"site": "Li", "mean": 1.05, "tensor": [[1.09, 0, 0], [0, 1.09, 0], [0, 0, 0.95]]}, {"site": "Al", "mean": 2.85, "tensor": [[3.04, 0, 0], [0, 3.04, 0], [0, 0, 2.47]]}, {"site": "O", "mean": -1.46, "tensor": [[-1.4, 0, 0.32], [0, -1.56, 0], [0.27, 0, -1.44]]}, {"site": "H", "mean": 0.54, "tensor": [[0.6, 0, -0.32], [0, 0.31, 0], [-0.31, 0, 0.72]]}, {"site": "Cl", "mean": -1.21, "tensor": [[-1.03, 0, 0], [0, -1.03, 0], [0, 0, -1.56]]}]}, "ground_state": {"method": "r²SCAN+rVV10", "program": "dft", "energy_above_hull_meV_per_atom": 0, "magnetic_order": "none"}, "run_times": {"this_property": ["HSE06 single point (32 atoms, 9 k-points): 9 s on 16 vCPUs (AMD EPYC).", "HSE06 DFPT permittivity and Born charges with their ground state (32 atoms, 9 k-points, further k-points of its own for the field's response): 35 s on 16 vCPUs (AMD EPYC).", "Together these used 12 vCPU-minutes."]}}